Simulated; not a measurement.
{"formula": "V7Ni", "space_group": "I4/mmm", "property": "plasma frequency and Fermi velocity", "method": {"name": "r²SCAN", "program": "The DFT code and BoltzTraP2 26.3.1", "known_error": "In our tests on 28 metals, its plasma frequencies missed the measured ones by 13% in the median and were mostly too high, most of all in the magnets Fe and FeSn, at 1.7 and 2.6 times the measured."}, "notes": ["BoltzTraP2 interpolated the bands from 6298 irreducible k-points. The sums over the Fermi surface are at 300 K, without spin–orbit coupling. The plasma frequency is Drude's, unscreened. All electrons are taken to have one mean free path λ, which isn't calculated. Correlations that make electrons heavier are left out.", "These are the figures of the magnetic order that is given, and can change much with that order."], "caution": "The crystal's structure or ground state is in some doubt; see the notes after the results.", "structure": {"cell": {"a": 4.164, "c": 11.834}, "sites": [["V", "2a", 0, 0, 0], ["V", "4e", 0, 0, 0.2457], ["V", "8g", 0, 0.5, 0.1255], ["Ni", "2b", 0, 0, 0.5]], "relaxed_in": "r²SCAN", "starting_structure": "a calculated one from the Alexandria database"}, "values": {"plasma_frequency_eV": 3.74, "rms_fermi_velocity_1e5_m_per_s": 2.92, "resistivity_times_mean_free_path_1e-16_ohm_m2": 11.3, "lowest_plasma_frequency_eV": 3.21, "highest_plasma_frequency_eV": 3.98, "resistivity_times_mean_free_path_along_best_axis_1e-16_ohm_m2": 9.99, "resistivity_times_mean_free_path_along_worst_axis_1e-16_ohm_m2": 15.2}, "ground_state": {"method": "r²SCAN", "program": "dft", "energy_above_hull_meV_per_atom": 22, "magnetic_order": "antiferromagnetic", "kind_of_order_is_decided_in_this_method": false}, "notes_on_the_results": {"notes": ["The plasma frequency is 3.98 eV in the ab plane and 3.21 along c, with a root mean square of 3.74. On their own k-mesh, these sums have 0.81 states per eV and atom at the Fermi level.", "The resistivity times λ is 9.99 × 10⁻¹⁶ Ω m² in the ab plane and 15.2 along c, with a harmonic mean of 11.3.", "The remaining notes are on the crystal's structure and ground state.", "The magnetic order is undecided, since the lowest states are too close to rank with confidence. Only some starts reach its moments, and DFT often gives such a metal moments that the real one lacks, so this one's may not be real."]}, "run_times": {"this_property": ["r²SCAN single point with band energies, 29 runs (16 atoms, 576 k-points, spin-polarised): from 80 s (bands at 393 k-points) to 3.2 min (bands at 320 k-points) on 16 vCPUs (AMD EPYC), summing to 59 min.", "BoltzTraP2, band interpolation and Boltzmann transport, 4 runs (16 atoms, 26 bands): from 8 s (109 irreducible k-points) to 37 s (2,360 irreducible k-points) on 4 vCPUs (AMD EPYC), summing to 64 s.", "BoltzTraP2, band interpolation and Boltzmann transport (16 atoms, 26 bands, 6,298 irreducible k-points): 3.5 min on 32 vCPUs (AMD EPYC).", "Together these used 18 vCPU-hours."]}}